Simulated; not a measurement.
{"what": "the F 1s, Zr 3d and O 1s XPS lines at a defect", "defect": "interstitial F", "place": "2.5 Å from the electrode's outer plane at interface 1", "stack": "orthorhombic Hf₀.₅Zr₀.₅O₂ between W(001) electrodes with 6.0 more O per nm²", "series": ["XPS lines: Interstitials at interface 1, in a stack of orthorhombic Hf₀.₅Zr₀.₅O₂ between W(001) electrodes with 6.0 more O per nm², by the element", "XPS lines: Interstitial F at the interface, for orthorhombic Hf₀.₅Zr₀.₅O₂ between electrodes, by the electrode"], "model": "The clean cell has 274 atoms and an area of 133 Å², with sides of 11.4 and 11.7 Å. It repeats the electrode and the oxide with no vacuum, so it's a shorted capacitor with two interfaces, whose outer planes of metal are 18.6 Å apart. The electrode is 6 atomic planes of bcc W(001). It's strained by +3.0% and −1.2% in the plane, to fit the oxide, which has r²SCAN's lattice. The oxide has 8 O atoms beyond its formula for each interface. Its interior is polarised across the layers, from interface 2 towards interface 1, and its planes of Hf and Zr alternate. From interface 1 to 2, its planes of 10 cations have 18, 20, 20, 20, 20, 20 and 18 O atoms before, between and after them. The learned potential PET-MAD annealed its faces from 2200 K, with springs that kept the electrode whole and the layers from mixing. r²SCAN took the lowest of 3 such stacks, tried 14 local disturbances on it (none of the last round lowered it by over 0.06 eV), and relaxed its atoms and period. It is one model, and a real interface has many structures. ", "method": "XPS binding energies by ΔSCF in VASP 6.6.1, with plane waves to 420 eV and PAW potentials, in the meta-GGA r²SCAN, the meta-GGA LAK and the GGA PBEsol, each self-consistent. A binding energy is the total energy with one core electron taken from one atom, less the ground state's, with the atoms held. The valence electrons relax about the hole. The hole is spherical and has no spin, and the other core electrons are frozen, so there are no multiplets, spin–orbit splittings, satellites or widths. The structures were relaxed beforehand in our DFT code's r²SCAN. The runs have the one k-point (¼, ¼, 0), 0.2 eV of Gaussian smearing and no spin. The electron goes to the Fermi level, so the cell stays neutral. The hole's periodic images are removed by this study's own model of a Gaussian charge between grounded plates, with the oxide's calculated optical permittivity. The metal's electrons screen the hole, partly on its own atom, whose gain is counted in the bands within about 1 eV of the Fermi level. Holes are made only in the metal and within about 5.5 Å of it, since in so small a cell a further one and its images can pull the oxide's conduction band down to the Fermi level. The defect has the lowest form that a search found near its site, from starts that were built by rule or proposed by learned potentials. It's named as it was built, and its bonds show what it became. Only a few of the added and near atoms have a hole. Most near ones were picked for a bond to an added atom or for the largest change of their potential in our DFT code, so they aren't typical. The Fermi level sets its charge. Its own images are removed by that model too, with the static permittivity and a charge that is fitted to the far atoms' levels. The PAW files are F, Hf_sv_GW, O, W_sv_GW and Zr_sv. Where mixing didn't settle, a run went on by direct minimisation, and any error from FEXCP is that first try's.", "known_errors": "Against measurements, this study's HSE06 values (r²SCAN's at metals) were off on average by 0.32 eV (28.4%) in 55 shifts of atoms at interfaces or defects (with the right sign in 50 of the 51 of 0.3 eV or more), 0.33 eV (12.1%) in 16 shifts between layers (with the right sign in 16 of the 16 of 0.3 eV or more) and 0.42 eV (42% of a typical shift of 1 eV) in 38 lines counted from another element's or from a metal's Fermi level. Our marks are 25% with nine right signs in ten for each of the first two groups, and 0.5 eV for the third. By those, the first misses. Without GeO₂'s values, whose miss led us to change Ge's PAW file, the first group was 0.29 eV (26.6%) off, and the first misses. 49 more measured values have no calculated one. A measured peak's assignment to a bonding is itself often inferred, and some were measured on another shell, as Ga's and Ge's 3d. Of the shifts in the first two groups, O's 12 were 0.50 eV (32.1%) off. As a test of the frozen core, HSE06's shifts between gas molecules were set against all-electron ΔSCF in PySCF: F 1s was, on average over 9 shifts, 0.05 eV (3%) off, mostly too large; Zr 3d was, in one shift, 0.09 eV (4%) too large; O 1s was, on average over 15 shifts, 0.02 eV (1%) off. The oxide's binding energies include this model's interface dipole, and are probably too high: against 18 measurements, such stacks' barriers for electrons in our DFT code's HSE06 were 0.8 eV off on average (25%) with oxidised interfaces and 1.3 eV (42%) with stoichiometric ones, mostly too low. In r²SCAN, in two stacks on Ru, a 4 × 4 mesh of k-points lowered the metal's line by 0.12 to 0.13 eV, which can be most of a metal atom's shift, and six of the oxide's by up to 0.06 eV (6% of a shift of 1 eV). In four stacks, twice the area moved eight of the oxide's lines by −0.07 to +0.12 eV. It raised most those whose hole draws part of an electron into the oxide, as happens where the barrier is low. ", "notes": ["With the defect, the added F275 has taken the site of O264, which has moved by 2.2 Å; 8 bonds beyond the defect's own atoms have formed or broken, so the changes include a rearrangement of the stack.", "No value is given where the hole and its periodic images pull an empty level of the oxide down to the Fermi level, and so draw electrons from the metal, which sudden photoemission need not do. That is so in r²SCAN, LAK and PBEsol for Zr212 in the clean stack.", "A hole within 3.5 Å of the metal can take much of an electron from it. Its value is then that of this well-screened state, which lies up to about 1 eV under the poorly screened one, may hold only part of the line's intensity, and doesn't count in a mean line. That is so in r²SCAN, LAK and PBEsol for Zr94 in the clean stack, Zr96 in the clean stack, Zr92 in the clean stack, Zr91 in the clean stack, Zr92 with the defect and Zr91 with the defect."], "conventions": "A shift is positive where the binding energy is higher, and counts from a layer's mean line in the clean stack: Zr 3d and O 1s from that of the orthorhombic Hf₀.₅Zr₀.₅O₂. A mean line is that of the layer's regular inner atoms, with their mean initial state and the mean screening of up to three of them. In the oxide they are those 3 to 5.5 Å from the metal, which screens them more than it would a thick film, and so unevenly that this zero is uncertain by a few tenths of an eV. A shift's initial-state part is that of the core's Kohn–Sham level in the ground state, and its final-state part is the rest, which comes from how the hole is screened. Each binding energy is calculated as a difference from the same line in a gas, and put on an absolute scale by the measured F 1s at 694.23 eV in HF (as given in Huang, J. Chem. Theory Comput., 20, 7990, 2024) and O 1s at 539.9 eV in H₂O (as given in Huang, J. Chem. Theory Comput., 20, 7990, 2024). A shift uses no measured value. Bader charges are our DFT code's, in r²SCAN, without the hole. Atoms keep their numbers in the clean stack. A depth counts from the plane that divides two layers, which an interface's own atoms can lie on either side of. Added atoms follow the last. A change is an atom's binding energy with the defect, less its own in the clean stack. Places in Å count from the defect's centre, with z across the layers.", "mean_lines_of_the_clean_stack": [{"line": "Zr 3d", "layer": "orthorhombic Hf₀.₅Zr₀.₅O₂", "inner_atoms": 5, "of_which_a_hole_counts_in_the_mean": 0, "shift_eV": "the zero", "standard_deviation_of_their_initial_state_shifts_in_PBEsol_eV": 0.2}, {"line": "O 1s", "layer": "orthorhombic Hf₀.₅Zr₀.₅O₂", "inner_atoms": 40, "of_which_a_hole_counts_in_the_mean": 3, "shift_eV": "the zero", "O 1s binding energy from the Fermi level, eV": {"r²SCAN": 530.7, "LAK": 530.65, "PBEsol": 530.83}, "standard_deviation_of_their_initial_state_shifts_in_PBEsol_eV": 0.27, "part of the line that is screening by the other layers, in the continuum model, eV": -0.27}], "the_same_atoms_in_the_clean_stack": [{"atom": "Zr92", "place": "2.8 Å into the orthorhombic Hf₀.₅Zr₀.₅O₂ from the electrode's outer plane at interface 1", "bonds_angstrom": {"O82": 2.087, "O81": 2.096, "O260": 2.106, "O112": 2.168, "O264": 2.202, "O102": 2.214, "O99": 2.37}, "bader_charge": 2.68, "Zr 3d binding energy from the Fermi level, less that of gaseous ZrF₄ from the vacuum, eV": {"r²SCAN": -9.31, "LAK": -9.18, "PBEsol": -9.29}, "its_gain_of_electrons_with_the_hole_in_r²SCAN": 0.79}, {"atom": "Zr91", "place": "3.2 Å into the orthorhombic Hf₀.₅Zr₀.₅O₂ from the electrode's outer plane at interface 1", "bonds_angstrom": {"O264": 2.001, "O265": 2.07, "O111": 2.084, "O106": 2.093, "O100": 2.101, "O110": 2.223}, "bader_charge": 2.62, "Zr 3d binding energy from the Fermi level, less that of gaseous ZrF₄ from the vacuum, eV": {"r²SCAN": -9.3, "LAK": -9.2, "PBEsol": -9.27}, "its_gain_of_electrons_with_the_hole_in_r²SCAN": 0.6}, {"atom": "O106", "place": "4.0 Å into the orthorhombic Hf₀.₅Zr₀.₅O₂ from the electrode's outer plane at interface 1", "bonds_angstrom": {"Zr91": 2.093, "Zr96": 2.125, "Hf123": 2.182, "Hf124": 2.332}, "bader_charge": -1.36, "O 1s shift, eV": {"r²SCAN": 0.65, "LAK": 0.65, "PBEsol": 0.59}, "parts_of_PBEsol's_shift_eV": {"initial_state": 0.55, "final_state": 0.04}, "O 1s binding energy from the Fermi level, eV": {"r²SCAN": 531.35, "LAK": 531.3, "PBEsol": 531.42}, "its_gain_of_electrons_with_the_hole_in_r²SCAN": 0.0}], "with_the_defect": [{"place": "2.5 Å into the orthorhombic Hf₀.₅Zr₀.₅O₂ from the electrode's outer plane at interface 1", "new_bonds_angstrom": {"W10–O269": 2.29, "W69–O79": 2.31, "W72–O264": 2.28, "Zr90–O264": 2.27, "Zr91–F275": 2.09, "Zr92–F275": 2.11}, "broken_bonds_angstrom": {"W66–W68": 3.68, "W74–O86": 2.89, "Zr90–O109": 3.28, "Zr92–O264": 4.42}, "atoms_with_a_hole": [{"atom": "F275", "which": "added", "place": "2.5 Å into the orthorhombic Hf₀.₅Zr₀.₅O₂ from the electrode's outer plane at interface 1", "bonds_angstrom": {"Zr91": 2.091, "Zr92": 2.105}, "bond_angles_degrees": [142], "bader_charge": -0.8, "F 1s binding energy from the Fermi level, eV": {"r²SCAN": 685.3, "LAK": 685.41, "PBEsol": 685.2}, "its_gain_of_electrons_with_the_hole_in_r²SCAN": 0.0}, {"atom": "Zr92", "which": "bonded to the added F", "place": "2.9 Å into the orthorhombic Hf₀.₅Zr₀.₅O₂ from the electrode's outer plane at interface 1", "bonds_angstrom": {"O260": 2.074, "O82": 2.079, "F275": 2.105, "O81": 2.135, "O112": 2.16, "O99": 2.176, "O102": 2.188}, "bader_charge": 2.69, "Zr 3d binding energy from the Fermi level, less that of gaseous ZrF₄ from the vacuum, eV": {"r²SCAN": -9.32, "LAK": -9.19, "PBEsol": -9.31}, "its_gain_of_electrons_with_the_hole_in_r²SCAN": 0.68, "change_eV": {"r²SCAN": -0.02, "LAK": -0.01, "PBEsol": -0.01}, "parts_of_PBEsol's_change_eV": {"initial_state": -0.19, "final_state": 0.18}}, {"atom": "Zr91", "which": "bonded to the added F", "place": "3.2 Å into the orthorhombic Hf₀.₅Zr₀.₅O₂ from the electrode's outer plane at interface 1", "bonds_angstrom": {"O100": 2.027, "O264": 2.089, "F275": 2.091, "O265": 2.109, "O111": 2.12, "O106": 2.228, "O110": 2.252}, "bader_charge": 2.68, "Zr 3d binding energy from the Fermi level, less that of gaseous ZrF₄ from the vacuum, eV": {"r²SCAN": -9.14, "LAK": -9.02, "PBEsol": -9.1}, "its_gain_of_electrons_with_the_hole_in_r²SCAN": 0.6, "change_eV": {"r²SCAN": 0.17, "LAK": 0.18, "PBEsol": 0.17}, "parts_of_PBEsol's_change_eV": {"initial_state": 0.09, "final_state": 0.08}}, {"atom": "O106", "which": "2.8 Å from the defect's centre", "place": "4.1 Å into the orthorhombic Hf₀.₅Zr₀.₅O₂ from the electrode's outer plane at interface 1", "bonds_angstrom": {"Zr96": 2.134, "Hf123": 2.16, "Hf124": 2.225, "Zr91": 2.228}, "bader_charge": -1.37, "O 1s shift, eV": {"r²SCAN": 0.24, "LAK": 0.22, "PBEsol": 0.22}, "parts_of_PBEsol's_shift_eV": {"initial_state": 0.13, "final_state": 0.09}, "O 1s binding energy from the Fermi level, eV": {"r²SCAN": 530.94, "LAK": 530.87, "PBEsol": 531.05}, "its_gain_of_electrons_with_the_hole_in_r²SCAN": 0.0, "change_eV": {"r²SCAN": -0.41, "LAK": -0.43, "PBEsol": -0.37}, "parts_of_PBEsol's_change_eV": {"initial_state": -0.42, "final_state": 0.05}}], "near_atoms_angstrom": {"F275": [0.0, 0.0, 0.0], "Zr91": [-0.03, -1.96, 0.72], "Zr92": [-0.8, 1.91, 0.38], "O81": [1.1, 2.18, -0.56], "O111": [-0.33, -0.76, 2.44], "O82": [-2.29, 1.06, -0.79], "O265": [1.14, -2.19, -1.02], "O264": [-1.39, -2.3, -0.82], "O106": [1.92, -1.32, 1.6], "O112": [0.42, 1.91, 2.17], "W68": [-0.1, -1.69, -2.46], "O102": [-2.31, 1.04, 1.71], "O266": [2.99, 0.56, -0.95], "Hf123": [1.42, 0.31, 2.93], "W66": [1.82, 1.44, -2.4], "O101": [3.04, 1.17, 1.64], "O110": [-1.83, -2.72, 1.83]}, "PBEsol's initial-state changes of the near atoms' lines, with no hole, eV": {"Zr91 3d": 0.09, "Zr92 3d": -0.19, "O81 1s": -0.11, "O111 1s": -0.11, "O82 1s": -0.09, "O265 1s": -0.29, "O264 1s": 0.42, "O106 1s": -0.42, "O112 1s": -0.07, "W68 4f": 0.04, "O102 1s": 0.0, "O266 1s": -0.05, "Hf123 4f": -0.05, "W66 4f": 0.12, "O101 1s": 0.01, "O110 1s": -0.31}}], "agreement_of_the_functionals_on_the_changes": {"margin": 0.1, "all methods": {"on_each_atom's_sign": {"agree": 2, "disagree": 0, "too_close_to_tell": 1}, "on_each_pair's_order": {"agree": 3, "disagree": 0}}, "LAK against r²SCAN": {"on_each_atom's_sign": {"agree": 2, "disagree": 0, "too_close_to_tell": 1}, "on_each_pair's_order": {"agree": 3, "disagree": 0}, "mean_difference": 0.0, "mean_absolute_difference_as_percent_of_the_mean_size": 6.7, "mean_absolute_difference_in_changes_between_atoms_as_percent_of_their_mean_size": 5.2}, "PBEsol against r²SCAN": {"on_each_atom's_sign": {"agree": 2, "disagree": 0, "too_close_to_tell": 1}, "on_each_pair's_order": {"agree": 3, "disagree": 0}, "mean_difference": 0.0167, "mean_absolute_difference_as_percent_of_the_mean_size": 8.3, "mean_absolute_difference_in_changes_between_atoms_as_percent_of_their_mean_size": 6.9}}, "median minutes for one hole on 32 CPUs, with each functional starting from the last one's orbitals": {"PBEsol": 13.9, "r²SCAN": 12.8, "LAK": 12.7}, "run_times": ["single points of the ground state in VASP, in PBEsol, then r²SCAN, then LAK, 2 runs (274 to 275 atoms): 1,632 to 2,642 s each on 32 vCPUs (AMD EPYC, Intel Xeon).", "single points with a core hole in VASP, in PBEsol, then r²SCAN, then LAK, 13 runs (274 to 275 atoms): 1,618 to 7,012 s each on 32 vCPUs (AMD EPYC, Intel Xeon)."]}